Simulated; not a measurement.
{"formula": "UIrPt4", "space_group": "F-43m", "property": "orbital make-up of the electronic states", "method": {"name": "r²SCAN, with Löwdin's projections of the states", "program": "our DFT code", "known_error": "In our tests on 61 crystals, our DFT code and VASP agreed within 0.05 eV on a centre and 1 point on a share nine times in ten, but another choice of orbitals often changes a share by 10 to 60% of itself, and typically moves a centre by 0.1 eV, or by 0.3 for an early metal's d and 0.7 for a metal's p."}, "notes": ["Our DFT code projects the states on free atoms' orbitals, made orthogonal by Löwdin's method, and our own script averages over energy, so counts and shares are approximate.", "A shell's centre is the mean energy of the middle 80% of its filled states, over all its element's atoms, and its marks are the means around their 10% and 90% points. Its count includes its share of the bonds, so a formally empty shell has one too.", "Energies are from the Fermi level, and states are counted down to −12 eV, or −17 for U 6d. A shell may have gaps between its marks, so its centre is a mean and needn't be a level. Weight in a distant band can pull a mark far out, and the centre too.", "In reality the 5f states of U are much changed by spin–orbit coupling and by correlation, which are left out, so their figures are only a rough guide.", "Densities of states are of both spins, and are converged to about 5%, except beside narrow peaks and in dips. Those at the Fermi level are averaged over about 0.1 eV, so beside a steep edge they take in its tail.", "The rest of the states lies in shells that aren't named, such as most elements' outer s, or in no orbital, as between the atoms. Most metals' empty p shells aren't projected on, so their neighbours' counts and shares take in part of that weight.", "The d shell of U is wide enough to take in part of the neighbours' states, so its weight in the filled states and at the Fermi level can be too high.", "These states are calculated without spin–orbit coupling, which would split Ir 5d and Pt 5d.", "The remaining notes are on the crystal's structure and ground state.", "A partly filled 5f shell has several states in r²SCAN, and a calculation can end in one that is up to 0.1 eV per atom above the lowest, with another gap and another ranking of the magnetic orders. In our tests, r²SCAN's volumes for metals with moments on uranium ran from 4% too small to 7% too large.", "DFT can miss strong correlation in the 5f bands of uranium, so the real states at the Fermi level may be quite different.", "The magnetic orders were compared without spin–orbit coupling, which is strong on Ir, and can change which is lowest.", "r²SCAN can give a metal moments that are too large, or that the real one lacks, and can choose the wrong order."], "caution": "The crystal's structure or ground state is in some doubt; see the notes after the results.", "values": {"filled_shells": {"U 6d": {"electrons_per_atom": 3.0, "centre_eV": -3.39, "lower_mark_eV": -6.4, "upper_mark_eV": -0.6}, "U 5f": {"electrons_per_atom": 2.8, "centre_eV": -1.05, "lower_mark_eV": -3.5, "upper_mark_eV": -0.1}, "Ir 5d": {"electrons_per_atom": 7.9, "centre_eV": -1.88, "lower_mark_eV": -4.5, "upper_mark_eV": -0.5}, "Pt 5d": {"electrons_per_atom": 8.8, "centre_eV": -3.74, "lower_mark_eV": -6.2, "upper_mark_eV": -1.2}}, "states_at_the_fermi_level_per_eV_per_atom": 0.88, "mean_states_per_eV_per_atom_in_ranges_from_the_fermi_level": {"−1.5 to 0 eV": 1.39, "−0.3 to 0 eV": 0.88, "0 to 0.3 eV": 0.89, "0 to 1.5 eV": 1.23}, "shares_at_the_fermi_level_percent": {"U 5f": 38, "Pt 5d": 28, "Ir 5d": 24, "U 6d": 3, "the rest": 7}, "states_at_the_fermi_level_per_eV_per_atom_of_its_element": {"U 6d": 0.18, "U 5f": 1.98, "Ir 5d": 1.27, "Pt 5d": 0.37}}, "structure": {"cell": {"a": 7.441}, "sites": [["U", "4a", 0, 0, 0], ["Ir", "4c", 0.25, 0.25, 0.25], ["Pt", "16e", 0.6245, 0.6245, 0.6245]], "relaxed_in": "r²SCAN", "starting_structure": "a calculated one from the Materials Project"}, "ground_state": {"method": "r²SCAN", "program": "our DFT code", "energy_above_hull_meV_per_atom": 207, "magnetic_order": "ferrimagnetic"}, "notes_on_the_results": {"notes": ["Within 1.5 eV of the Fermi level the density of states, per eV and atom and averaged over about 0.1 eV, is highest (2.34) at +1.15 eV. Within 1.5 eV of the Fermi level it is lowest (0.60) at +0.70 eV.", "The remaining notes are on the crystal's structure and ground state.", "The ground state's moments on uranium are the spins alone, without the orbital moments that spin–orbit coupling brings. The real moments on uranium, and their order, may be quite different, and in many such metals they vanish."]}, "run_times": {"this_property": ["Our DFT code, r²SCAN single point with density of states (6 atoms, 8×8×8 k-mesh, 15×15×15 k-mesh for the density of states, spin-polarised): 79 s on 4 vCPUs (AMD EPYC)."]}}